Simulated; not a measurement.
{"formula": "TaCu2Zn", "space_group": "P4mm", "property": "relaxed structure and formation energy", "method": {"name": "r²SCAN", "program": "dft", "known_error": "On alloys and other crystals with few anions or none in our tests, it missed measured formation enthalpies by 0.05 eV per atom and volumes by 1.5% on average. Its competing phases and elements may have used any of our builds. Put on one zero, their energies agreed within 0.13 meV per atom in nine of ten, but about one magnetic run in fifty ended in another state."}, "notes": ["A learned potential took the relaxation's first steps, and DFT finished it. No distortion of lower symmetry was looked for, except any that an order of spins or orbitals brings, so the crystal may be unstable against one.", "The values with spin–orbit coupling rest on a further run, with no atom moved. All the others leave it out.", "The hull is built from a list of measured and predicted phases of these elements, in the same method. Most of those were relaxed by a learned potential and then loosely by DFT, which in a few left the potential's cell as it was.", "In our tests the cohesive energies of 22 transition metals missed by 0.4 eV per atom on average, and a compound carries its elements' errors in proportion.", "The states at the Fermi level are averaged over about 0.1 eV.", "A label such as Cu1 counts that element's sites, in the structure's order.", "The formation energy is relative to bcc Ta, fcc Cu and hcp Zn.", "Our list of phases has no other structure of this formula, so none was compared."], "structure": {"cell": {"a": 2.847, "c": 6.718}, "sites": [["Ta", "1a", 0, 0, 0], ["Cu", "1a", 0, 0, 0.4854], ["Cu", "1b", 0.5, 0.5, 0.2695], ["Zn", "1b", 0.5, 0.5, 0.7102]], "relaxed_in": "r²SCAN", "before_relaxation": {"source": "a calculated one from the Alexandria database", "space_group": "P4mm", "cell": {"a": 2.805, "c": 7.179}, "sites": [["Ta", "1a", 0, 0, 0], ["Cu", "1a", 0, 0, 0.4842], ["Cu", "1b", 0.5, 0.5, 0.2648], ["Zn", "1b", 0.5, 0.5, 0.7151]]}}, "values": {"formation_energy_eV_per_atom": 0.013, "energy_above_hull_meV_per_atom": 90, "cohesive_energy_eV_per_atom": 4.29, "band_gap_eV": 0.0, "states_at_fermi_level_per_eV_per_atom": 0.49, "unenhanced_sommerfeld_coefficient_mJ_per_K2_per_mol_of_atoms": 1.16, "density_g_per_cm3": 11.39, "volume_Å3_per_atom": 13.61, "magnetic_order": "none", "formation_energy_with_spin_orbit_eV_per_atom": 0.014, "band_gap_with_spin_orbit_eV": 0.0, "states_at_fermi_level_with_spin_orbit_per_eV_per_atom": 0.49, "dimensions_of_bonding": 3, "is_polar": true, "nearest_neighbours_Å": {"Cu–Cu": 2.48, "Cu–Zn": 2.52, "Ta–Cu": 2.71}, "neighbours": {"Ta": "5 Cu (4 at 2.71 and 1 at 3.26 Å), 4 Zn at 2.80 Å and 4 Ta at 2.85 Å", "Cu1": "8 Cu (4 at 2.48 and 4 at 2.85 Å), 4 Zn at 2.52 Å and 1 Ta at 3.26 Å", "Cu2": "8 Cu (4 at 2.48 and 4 at 2.85 Å) and 4 Ta at 2.71 Å", "Zn": "4 Cu at 2.52 Å, 4 Ta at 2.80 Å and 4 Zn at 2.85 Å"}, "lowest_mixture_of_other_formulas": [{"formula": "Cu3Zn", "space_group": "Pm-3m", "share_of_atoms": 0.667, "formation_energy_eV_per_atom": -0.076, "structure_is_by_analogy": true}, {"formula": "Ta4Zn3", "space_group": "P6/mmm", "share_of_atoms": 0.194, "formation_energy_eV_per_atom": -0.128, "structure_is_from": "Alexandria"}, {"formula": "Ta", "space_group": "P-42_1m", "share_of_atoms": 0.139, "formation_energy_eV_per_atom": -0.01, "lies_below_the_elements_reference": true, "structure_is_from": "the Materials Project"}], "energy_above_that_mixture_meV_per_atom": 90}, "notes_on_the_results": {"notes": ["No lower state came from starting with parallel or opposed spins."]}, "run_times": {"relaxation_and_ground_state": ["The learned potential PET-MAD, first guess at the structure, which DFT may not use (4 atoms): 11 s on 4 vCPUs (AMD EPYC).", "r²SCAN single point, 9 runs: from 8 s (4 atoms, 576 k-points, light settings) to 32 s (8 atoms, 288 k-points, spin-polarised, light settings) on 4 vCPUs (Intel Xeon), summing to 2.9 min.", "r²SCAN relaxation (4 atoms, 648 k-points, 10 steps): 32 s on 4 vCPUs (Intel Xeon).", "r²SCAN relaxation (4 atoms, 3,584 k-points, 8 steps): 29 s on 16 vCPUs (Intel Xeon).", "r²SCAN single point with band energies (4 atoms, 784 k-points, bands at 337 k-points): 21 s on 4 vCPUs (Intel Xeon).", "r²SCAN single point with density of states (4 atoms, 2,744 k-points): 34 s on 4 vCPUs (Intel Xeon).", "r²SCAN+SOC single point with density of states (4 atoms, 2,744 k-points): 23 s on 16 vCPUs (Intel Xeon).", "Together these used 32 vCPU-minutes."]}}